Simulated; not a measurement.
{"formula": "Y2Br2Cl", "space_group": "C2/m", "property": "spin–orbit splittings at the band edges", "method": {"name": "r²SCAN with spin–orbit coupling", "program": "dft", "known_error": "In our tests on 11 semiconductors with no atom heavier than tellurium, r²SCAN's split-off energies were typically 5% under the measured ones (in Carrier and Wei, arXiv:cond-mat/0403409), while its gaps are usually too narrow, and its spin splittings have had only one test against measurement (Sakano et al., arXiv:1205.3005)."}, "notes": ["The bands, and so the gap, were made self-consistent with spin–orbit coupling, with no atom moved.", "The crystal has an inversion, which with time reversal keeps every level twofold, so no band's spins are split.", "Coordinates of k are in the reciprocal axes of the conventional cell."], "caution": "The crystal's structure or ground state is in some doubt; see the notes after the results.", "values": {"r²SCAN_gap_without_the_coupling_eV": 0.87, "r²SCAN_gap_with_the_coupling_eV": 0.87, "valence_top_at": "near k = (0, 0.28, 0.04)", "conduction_bottom_at": "near k = (1, 0.42, 0)", "valence_spin_splitting_meV": 0, "valence_spin_splitting_coefficient_α_eV_Å": 0, "conduction_spin_splitting_meV": 0, "conduction_spin_splitting_coefficient_α_eV_Å": 0}, "structure": {"cell": {"a": 15.472, "b": 3.896, "c": 10.313, "beta": 117.35}, "sites": [["Y", "4i", 0.0887, 0, 0.4524], ["Y", "4i", 0.3655, 0, 0.2137], ["Br", "4i", 0.1557, 0, 0.0154], ["Br", "4i", 0.4461, 0, 0.772], ["Cl", "4i", 0.2767, 0, 0.3889]], "relaxed_in": "r²SCAN+rVV10", "starting_structure": "a calculated one from the Open Quantum Materials Database"}, "ground_state": {"method": "r²SCAN+rVV10", "program": "dft", "energy_above_hull_meV_per_atom": 0, "magnetic_order": "none"}, "notes_on_the_results": {"notes": ["Without the coupling, neither edge is a threefold level that lies clear of the other bands, so no split-off energy is given.", "The remaining notes are on the crystal's structure and ground state.", "The crystal's strongest bonds, judged by their lengths, formed layers before its relaxation, and now form a three-dimensional network.", "At its size, the gap in r²SCAN+rVV10 is typically 20 to 40% too narrow, by our tests, and can be under half the real one."]}, "run_times": {"this_property": ["r²SCAN single point, 2 runs (10 atoms): 5 s (36 k-points) and 14 s (144 k-points) on 4 vCPUs (AMD EPYC).", "r²SCAN single point with band energies (10 atoms, 96 k-points, bands at 142 k-points): 7 s on 16 vCPUs (AMD EPYC).", "r²SCAN single point with band energies (10 atoms, 96 k-points, bands at 33 k-points): 14 s on 4 vCPUs (Intel Xeon).", "r²SCAN+SOC single point with band energies (10 atoms, 60 k-points, with a search for the band edges over many further k-points): 13 s on 16 vCPUs (Intel Xeon).", "Together these used 7.5 vCPU-minutes."]}}